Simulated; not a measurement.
{"formula": "Lu2V2O7", "space_group": "P1", "property": "phonon spectrum", "method": {"name": "harmonic phonons by finite displacements in r²SCAN+U", "program": "The DFT code for the forces and phonopy 4.13 for the interpolation, with our own scripts for the force constants and sums", "known_error": "In our tests of r²SCAN on magnetic insulators, mostly with a U, the highest optical frequency at Γ, without any longitudinal shift, was typically 1% from the measured one and at worst 35% (17 crystals), and the entropy, which lacks the spins' part, up to 22% too low (4)."}, "notes": ["The force constants are from frozen waves at 8 distinct wavevectors, on a superlattice that is at least 11 Å across.", "The LO–TO splitting is from Born charges and ε∞ found by perturbation theory with PBEsol+U, on the crystal as relaxed in PBEsol+U, with a U of 2.4 eV on V, so the longitudinal modes and the highest frequency are less sure than the rest.", "The optical frequencies at Γ are without the shift of the longitudinal modes.", "The sums over the modes are given whether or not the crystal survives to each temperature, and leave out anharmonicity, thermal expansion and the spins' part.", "An instability between the calculated wavevectors could be missed, as could a weak one to a uniform strain.", "The Debye temperature is that of a Debye spectrum with the same mean frequency, and can lie far from the usual one, which rests on the sound waves.", "Wavevectors q are in the reciprocal axes of the conventional cell.", "The remaining notes are on the crystal's structure and ground state.", "The crystal's structure is within 0.1 Å of space group P-1.", "In our tests on oxides, the gap in r²SCAN with a U missed measured ones by 0.5 eV on average, and was about as often too wide as too narrow.", "r²SCAN+U can choose the wrong magnetic order, or give one to a crystal that really has none.", "With a U, an order of the d orbitals can distort a crystal far more than it really does."], "caution": "Some of these results are doubtful; see the notes after them.", "values": {"has_imaginary_modes": false, "highest_frequency_cm-1": 863, "optical_frequencies_at_gamma_cm-1": [76, 82, 91, 99, 104, 114, 123, 126, 130, 135, 142, 150, 154, 161, 166, 177, 181, 203, 209, 217, 244, 249, 253, 261, 273, 283, 287, 297, 312, 322, 322, 335, 339, 345, 359, 366, 371, 380, 380, 383, 395, 401, 417, 435, 448, 452, 464, 475, 495, 520, 555, 607, 633, 645, 667, 686, 711, 737, 755, 776, 798, 806, 850], "highest_longitudinal_frequency_at_gamma_cm-1": 858, "frequencies_at_zone_boundary_cm-1": {"q = (1/2, 0, 0)": [47, 49, 66, 80, 87, 98, 102, 108, 110, 120, 133, 140, 142, 146, 148, 153, 158, 164, 180, 186, 214, 220, 222, 226, 232, 252, 266, 279, 290, 293, 298, 308, 318, 326, 335, 341, 352, 364, 370, 373, 389, 392, 397, 401, 410, 425, 433, 453, 455, 462, 476, 497, 523, 571, 615, 623, 636, 697, 714, 733, 748, 770, 782, 797, 803, 848], "q = (0, 1/2, 1/2)": [48, 70, 76, 79, 85, 91, 103, 105, 119, 128, 129, 136, 140, 142, 146, 163, 165, 184, 189, 199, 211, 216, 222, 234, 237, 245, 264, 284, 288, 293, 294, 311, 315, 328, 338, 342, 354, 356, 360, 367, 373, 388, 391, 411, 426, 433, 439, 446, 452, 463, 487, 512, 528, 596, 629, 632, 667, 688, 691, 724, 743, 755, 776, 792, 839, 863], "q = (0, 0, 1/2)": [50, 53, 54, 63, 89, 92, 94, 96, 111, 112, 116, 135, 138, 139, 147, 168, 178, 182, 189, 194, 208, 211, 231, 239, 249, 255, 258, 266, 274, 286, 302, 313, 321, 325, 330, 345, 349, 364, 367, 377, 385, 393, 394, 401, 425, 435, 444, 452, 457, 465, 492, 514, 552, 586, 624, 642, 658, 684, 699, 724, 736, 748, 782, 793, 815, 860], "q = (0, 1/2, 0)": [52, 59, 63, 66, 82, 101, 103, 104, 113, 121, 126, 135, 136, 142, 150, 153, 166, 167, 182, 185, 206, 209, 222, 238, 246, 258, 261, 273, 284, 287, 302, 313, 326, 328, 332, 341, 349, 360, 364, 370, 372, 377, 392, 395, 409, 425, 434, 443, 446, 458, 469, 495, 525, 571, 621, 632, 650, 683, 707, 731, 750, 759, 793, 808, 842, 854], "q = (1/2, 0, 1/2)": [56, 59, 66, 82, 87, 98, 99, 109, 112, 123, 124, 128, 137, 141, 147, 160, 166, 169, 182, 192, 212, 216, 226, 230, 231, 253, 267, 274, 283, 289, 291, 308, 319, 323, 332, 339, 348, 362, 369, 375, 383, 385, 394, 407, 420, 436, 443, 449, 453, 465, 482, 495, 552, 614, 619, 624, 650, 676, 690, 716, 755, 775, 789, 798, 811, 850], "q = (1/2, 1/2, 1/2)": [61, 78, 80, 82, 92, 99, 104, 105, 116, 125, 133, 136, 141, 143, 149, 159, 163, 169, 179, 186, 208, 227, 231, 234, 239, 249, 253, 276, 280, 287, 293, 316, 322, 324, 328, 339, 344, 349, 356, 362, 376, 391, 403, 423, 429, 433, 442, 442, 450, 462, 484, 487, 508, 570, 622, 636, 647, 660, 708, 742, 762, 775, 792, 801, 826, 850], "q = (1/2, 1/2, 0)": [72, 73, 77, 80, 95, 99, 105, 108, 115, 130, 132, 136, 138, 144, 148, 154, 158, 168, 192, 197, 212, 215, 227, 230, 239, 248, 254, 261, 287, 294, 296, 310, 316, 325, 328, 334, 347, 355, 361, 372, 386, 400, 409, 411, 414, 430, 431, 449, 458, 462, 467, 478, 497, 545, 615, 628, 633, 661, 735, 743, 758, 782, 792, 795, 817, 846]}, "dispersion_cm-1": {"(ζ, 0, 0)": {"ζ = 0": [0, 0, 0, 76, 82, 92, 100, 104, 114, 123, 129, 130, 135, 145, 152, 156, 161, 170, 179, 182, 203, 209, 221, 244, 249, 253, 261, 274, 285, 287, 298, 317, 322, 325, 338, 341, 345, 362, 371, 372, 380, 382, 392, 398, 415, 421, 447, 451, 458, 464, 475, 495, 530, 563, 618, 637, 664, 685, 708, 711, 745, 755, 789, 798, 807, 851], "ζ = 1/4*": [27, 48, 61, 78, 84, 92, 99, 105, 113, 121, 123, 131, 137, 139, 143, 157, 162, 172, 177, 195, 208, 213, 222, 235, 243, 255, 266, 272, 277, 291, 294, 314, 320, 329, 331, 341, 348, 363, 374, 378, 386, 388, 391, 399, 408, 423, 442, 454, 458, 464, 473, 497, 525, 565, 617, 626, 646, 696, 708, 726, 746, 758, 793, 796, 809, 849], "ζ = 1/2": [47, 49, 66, 80, 87, 98, 102, 108, 110, 120, 133, 140, 142, 146, 148, 153, 158, 164, 180, 186, 214, 220, 222, 226, 232, 252, 266, 279, 290, 293, 298, 308, 318, 326, 335, 341, 352, 364, 370, 373, 389, 392, 397, 401, 410, 425, 433, 453, 455, 462, 476, 497, 523, 571, 615, 623, 636, 697, 714, 733, 748, 770, 782, 797, 803, 848]}, "(0, ζ, 0)": {"ζ = 0": [0, 0, 0, 76, 82, 91, 100, 104, 114, 123, 126, 130, 135, 143, 150, 155, 163, 167, 180, 181, 203, 209, 227, 244, 249, 253, 261, 273, 284, 289, 297, 313, 322, 325, 338, 339, 345, 364, 367, 371, 380, 382, 388, 397, 403, 417, 440, 448, 453, 464, 475, 495, 527, 556, 631, 641, 660, 684, 710, 720, 749, 755, 795, 802, 830, 851], "ζ = 1/4*": [29, 32, 67, 72, 86, 89, 97, 102, 116, 121, 124, 133, 137, 145, 147, 158, 162, 166, 182, 184, 205, 209, 225, 242, 247, 253, 262, 273, 282, 290, 299, 314, 320, 330, 336, 342, 348, 359, 361, 373, 377, 385, 387, 397, 404, 419, 441, 444, 449, 460, 472, 496, 526, 563, 628, 633, 654, 686, 707, 726, 749, 758, 793, 804, 838, 852], "ζ = 1/2": [52, 59, 63, 66, 82, 101, 103, 104, 113, 121, 126, 135, 136, 142, 150, 153, 166, 167, 182, 185, 206, 209, 222, 238, 246, 258, 261, 273, 284, 287, 302, 313, 326, 328, 332, 341, 349, 360, 364, 370, 372, 377, 392, 395, 409, 425, 434, 443, 446, 458, 469, 495, 525, 571, 621, 632, 650, 683, 707, 731, 750, 759, 793, 808, 842, 854]}, "(0, 0, ζ)": {"ζ = 0": [0, 0, 0, 76, 82, 93, 100, 104, 115, 123, 130, 133, 136, 146, 152, 160, 161, 169, 177, 181, 203, 209, 239, 245, 249, 253, 261, 282, 283, 287, 297, 319, 322, 326, 338, 341, 345, 360, 370, 372, 380, 383, 394, 399, 416, 432, 441, 448, 452, 464, 475, 519, 520, 584, 617, 633, 666, 677, 692, 729, 740, 757, 780, 801, 811, 854], "ζ = 1/4*": [26, 30, 55, 72, 77, 89, 99, 102, 113, 119, 123, 132, 136, 144, 150, 168, 169, 177, 180, 192, 205, 210, 232, 243, 248, 253, 258, 270, 280, 288, 303, 317, 322, 325, 335, 342, 344, 364, 369, 375, 380, 388, 398, 399, 420, 436, 444, 449, 456, 470, 477, 517, 532, 586, 620, 637, 662, 680, 697, 725, 739, 752, 781, 798, 813, 857], "ζ = 1/2": [50, 53, 54, 63, 89, 92, 94, 96, 111, 112, 116, 135, 138, 139, 147, 168, 178, 182, 189, 194, 208, 211, 231, 239, 249, 255, 258, 266, 274, 286, 302, 313, 321, 325, 330, 345, 349, 364, 367, 377, 385, 393, 394, 401, 425, 435, 444, 452, 457, 465, 492, 514, 552, 586, 624, 642, 658, 684, 699, 724, 736, 748, 782, 793, 815, 860]}}, "density_of_states": {"bin_width_cm-1": 50, "percent_of_modes": [1, 9, 13, 8, 8, 8, 9, 9, 8, 5, 2, 1, 4, 3, 3, 5, 3, 1]}, "mean_frequency_cm-1": 354, "mean_frequency_by_element_cm-1": {"Lu": 131, "V": 360, "O": 416}, "debye_temperature_of_the_mean_frequency_K": 680, "widest_gap_cm-1": 0, "zero_point_energy_meV_per_atom": 65.9, "vibrational_free_energy_meV_per_atom": {"50 K": 66, "100 K": 64, "200 K": 54, "298 K": 36, "600 K": -54, "1000 K": -229}, "vibrational_entropy_J_per_K_mol_atoms": {"50 K": 1.7, "100 K": 5.6, "200 K": 13.8, "298 K": 20.7, "600 K": 35.7, "1000 K": 47.8}, "isochoric_heat_capacity_J_per_K_mol_atoms": {"50 K": 3.4, "100 K": 8.4, "200 K": 15.4, "298 K": 19.1, "600 K": 23.1, "1000 K": 24.2}, "isochoric_specific_heat_at_298_K_J_per_g_K": 0.373, "mean_on_site_force_constant_N_per_m": {"Lu": 239, "V": 525, "O": 204}, "rms_displacement_along_one_axis_at_298_K_Å": null, "rms_displacement_along_one_axis_at_0_K_Å": null, "rms_displacement_by_axis_at_298_K_Å": null}, "structure": {"cell": {"a": 5.667, "b": 7.197, "c": 8.057, "alpha": 84.3, "beta": 81.08, "gamma": 70.83}, "sites": [["Lu", "1a", 0, 0, 0], ["Lu", "1a", 0.0175, 0.4924, 0.5005], ["Lu", "1a", 0.6219, 0.8105, 0.8109], ["Lu", "1a", 0.64, 0.3031, 0.3127], ["V", "1a", 0.0523, 0.4843, 0.0976], ["V", "1a", 0.0926, 0.9655, 0.5633], ["V", "1a", 0.5417, 0.3391, 0.7522], ["V", "1a", 0.5778, 0.8231, 0.2194], ["O", "1a", 0.2412, 0.9524, 0.7467], ["O", "1a", 0.2643, 0.4499, 0.2603], ["O", "1a", 0.3076, 0.4206, 0.9065], ["O", "1a", 0.3347, 0.8804, 0.4043], ["O", "1a", 0.3751, 0.8512, 0.0591], ["O", "1a", 0.3978, 0.3476, 0.5732], ["O", "1a", 0.7085, 0.0951, 0.8165], ["O", "1a", 0.709, 0.5104, 0.7255], ["O", "1a", 0.7201, 0.0097, 0.2338], ["O", "1a", 0.7596, 0.5721, 0.3053], ["O", "1a", 0.8716, 0.737, 0.0092], ["O", "1a", 0.9143, 0.2884, 0.0838], ["O", "1a", 0.9286, 0.7866, 0.5938], ["O", "1a", 0.9301, 0.2119, 0.4943]], "relaxed_in": "r²SCAN+U (U = 1 eV on V)", "starting_structure": "a calculated one from the Alexandria database"}, "ground_state": {"method": "r²SCAN+U", "program": "dft", "energy_above_hull_meV_per_atom": 58, "magnetic_order": "ferromagnetic", "kind_of_order_is_decided_in_this_method": false}, "notes_on_the_results": {"notes": ["No mode is imaginary at the wavevectors that were calculated. Between them the interpolation dips to 8i cm⁻¹ in a few modes, which is probably its own error.", "The zone's boundary is listed only where a wave doubles the cell. The softest mode there has 73% of its kinetic energy on Lu, 14% on O and 13% on V.", "The spectrum has no gap wider than 6 cm⁻¹.", "The displacements are unsettled and may be far off, and the sums at 50 to 200 K are less sure than the rest, since they rest on the longest waves, which the interpolation makes too soft.", "The forces are those of its calculated ferromagnetic order at 0 K.", "Its d or f orbitals are ordered, and how its modes split depends on which of their states the search found.", "The dispersion's lines are in the reciprocal axes of the conventional cell, and run from Γ up to the wave that doubles the primitive cell. A point with * is interpolated, which is least sure for the lowest branches, and can make a real mode imaginary. At ζ = 0 the longitudinal modes have their shift for that direction. Here the interpolation may well make the lowest modes too soft.", "The remaining notes are on the crystal's structure and ground state.", "The crystal's relaxation began in space group C2/m with 11 atoms in the primitive cell, and didn't keep that symmetry.", "Another structure of this formula, one from the Materials Project in space group Fd-3m, lies 23 meV per atom below the crystal.", "The magnetic order is undecided, since the lowest states are too close to rank with confidence.", "The gap depends on the order: in r²SCAN+U and on the same k-points, another state, with opposed spins and no net moment, has a gap that is 0.13 eV wider."]}, "run_times": {"this_property": ["r²SCAN+U single point, 305 runs (spin-polarised): from 2.8 min (44 atoms, 96 k-points) to 11 min (88 atoms, 48 k-points) on 16 vCPUs (AMD EPYC), summing to 28 h.", "r²SCAN+U single point, 290 runs (88 atoms, 48 k-points, spin-polarised): 3.1 to 7.4 min each on 32 vCPUs (AMD EPYC), summing to 25 h.", "PBEsol+U single point, 5 runs (spin-polarised): from 27 s (44 atoms, 18 k-points) to 2.6 min (44 atoms, 96 k-points) on 16 vCPUs (AMD EPYC), summing to 6.4 min.", "PBEsol+U search for the lowest filling of the orbitals (44 atoms, 6 k-points, spin-polarised, light settings): 2.9 min on 16 vCPUs (AMD EPYC).", "PBEsol+U relaxation (44 atoms, 32 k-points, spin-polarised, 9 steps): 3.0 min on 16 vCPUs (AMD EPYC).", "PBEsol+U single point with band energies, 3 runs (22 atoms, 140 k-points, spin-polarised): from 50 s (bands at 15 k-points) to 2.2 min (bands at 238 k-points) on 16 vCPUs (AMD EPYC), summing to 4.2 min.", "PBEsol+U DFPT permittivity and Born charges with their ground state (22 atoms, 80 k-points, further k-points of its own for the field's response, spin-polarised): 3.6 min on 16 vCPUs (AMD EPYC).", "phonopy, phonon spectrum and thermal properties from given force constants (22 atoms): 14 s on 4 vCPUs (AMD EPYC).", "phonopy, phonon density of states from given force constants (22 atoms): 6 s on 4 vCPUs (AMD EPYC).", "phonopy, phonon dispersion from given force constants (22 atoms): 3 s on 4 vCPUs (AMD EPYC).", "Together these used 1276 vCPU-hours."]}}